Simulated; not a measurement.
{"what": "the Si 2p and O 1s XPS lines at a defect", "defect": "a dangling bond on Si, backed by three Si (a centre of the Pb family)", "place": "0.8 Å into the Si₀.₇₅Ge₀.₂₅ from interface 2, strained Si₀.₇₅Ge₀.₂₅(110) under SiO₂", "stack": "SiO₂ on strained Si₀.₇₅Ge₀.₂₅(110)", "series": ["XPS lines: the dangling bonds of one stack, in a stack of SiO₂ on strained Si₀.₇₅Ge₀.₂₅(110)", "XPS lines: the dangling bond left at site 124 in a stack of SiO₂ on Si(110), and in stacks of the same bonding, by the channel's share of Ge"], "model": "The clean cell has 231 atoms and is 10.9 × 11.5 Å in the plane. It repeats 19 Å of Si₀.₇₅Ge₀.₂₅ and 12 Å of amorphous SiO₂, with no vacuum. In the plane the Si₀.₇₅Ge₀.₂₅ has r²SCAN's lattice constant of Si (a = 5.444 Å). The alloy has its share of Ge in each plane, at random, but its atoms that bond to the film's anions are all Si, and so are those that bear H. Its band edges are those of a 16-atom cell, which in r²SCAN lay within 0.06 eV (about 10% of the gap) of the mean of six random 64-atom ones. The film is one small, fully bonded network of about 2.3 g/cm³, which stands in for the glass. The channel's atoms with one, two and three bonds to O number 10, 1 and 0 at interface 1, and 10, 0 and 0 at interface 2. The cell has the bonds of a model of SiO₂ on Si(110). That is one of 48 networks that were annealed by switching bonds under a model of springs, with six H atoms on chosen sorts of site. The learned potential PET-MAD relaxed the lowest, and r²SCAN chose among eight for a low energy, a clean gap, a small field in the channel and a usual density. The cell was aged until 47 anneals and pushes with PET-MAD proposed nothing that r²SCAN put 0.01 eV lower. r²SCAN then relaxed its atoms and its period. A real interface has many local structures, and this is only one.", "method": "XPS binding energies by ΔSCF in VASP 6.6.1, with plane waves to 420 eV and PAW potentials, in the screened hybrid HSE06, the meta-GGA r²SCAN and the GGA PBEsol, each self-consistent. A binding energy is the total energy with one core electron taken from one atom, less the ground state's, with the atoms held. The valence electrons relax about the hole. The hole is spherical and has no spin, and the other core electrons are frozen, so there are no multiplets, spin–orbit splittings, satellites or widths. The structures were relaxed beforehand in our DFT code's HSE06. The runs have the one k-point (¼, ¼, ¼). The electron leaves the cell, and the hole's periodic images are removed by this study's own solution of Komsa and Pasquarello's model, with the layers' calculated optical permittivities. That leaves a lone hole at its nearest interface, with the thick layer on each side going on for ever, and with any layer of under 8.5 Å between them as it is. No layer has free carriers. The defect has the lowest form that a search found near its site, from starts that were built by rule or proposed by learned potentials. It's named as it was built, and its bonds show what it became. Only a few of the added and near atoms have a hole. Most near ones were picked for a bond to an added atom or for the largest change of their potential in our DFT code, so they aren't typical. Each charge has the spin that a search for lower electronic states found in our DFT code, and keeps it with the hole. Of the charges that stayed at the defect, those given are up to three that HSE06 has lowest as the Fermi level crosses the gap of Si₀.₇₅Ge₀.₂₅, with the one at its top, and the neutral one of a bare O vacancy. None under −4 was tried, and those over +4 only for some impurities and added protons. The defect's own images are removed by that model too, with static permittivities, and its cell is lined up with the clean stack at the far atoms. The PAW files are Ge_d_GW, H, O and Si_GW. VASP's warning from BRMIX comes once, as a charged cell's run starts from neutral atoms' densities, and is harmless there. Where mixing didn't settle, a run went on by direct minimisation, and any error from FEXCP is that first try's.", "known_errors": "Against measurements, this study's HSE06 values (r²SCAN's at metals) were off on average by 0.32 eV (28.4%) in 55 shifts of atoms at interfaces or defects (with the right sign in 50 of the 51 of 0.3 eV or more), 0.33 eV (12.1%) in 16 shifts between layers (with the right sign in 16 of the 16 of 0.3 eV or more) and 0.42 eV (42% of a typical shift of 1 eV) in 38 lines counted from another element's or from a metal's Fermi level. Our marks are 25% with nine right signs in ten for each of the first two groups, and 0.5 eV for the third. By those, the first misses. Without GeO₂'s values, whose miss led us to change Ge's PAW file, the first group was 0.29 eV (26.6%) off, and the first misses. 49 more measured values have no calculated one. A measured peak's assignment to a bonding is itself often inferred, and some were measured on another shell, as Ga's and Ge's 3d. Of the shifts in the first two groups, Si's 36 were 0.20 eV (10.8%) off; O's 12 were 0.50 eV (32.1%) off. As a test of the frozen core, HSE06's shifts between gas molecules were set against all-electron ΔSCF in PySCF: Si 2p was, on average over 5 shifts, 0.26 eV (12%) too large; O 1s was, on average over 15 shifts, 0.02 eV (1%) off. In r²SCAN, a cell of twice the area moved six shifts in three clean stacks by up to 0.04 eV (4% of a shift of 1 eV), and a 4 × 4 mesh of k-points by up to 0.01. A shift between two layers includes this model's interface dipole. Its error can only be judged from the band offsets, which have the functional's own error too. Over this study's defects the size checks average 0.02, 0.03 and 0.07 eV at charges 0, ±1 and ±2 (about 9, 3 and 6% of the initial-state changes), though far-reaching forms have none. At ±3 and ±4, where few have one, the correction for the defect's images averages 0.4 eV (25%). No higher charge has one, so those are the least sure. ", "notes": ["An unpaired electron splits the lines of the atoms that it lies on, and the values are of the mean.", "No value is given where it wasn't run, as r²SCAN's hole had drawn electrons into an empty level. That is so in HSE06 for Si8 in charge 0.", "No value is given where the hole pulls an empty level under the filled ones, and draws electrons into it, which sudden photoemission need not do. That is so in r²SCAN and PBEsol for Si8 in charge 0."], "conventions": "A shift is positive where the binding energy is higher, and counts from a layer's mean line in the clean stack: Si 2p from that of the Si₀.₇₅Ge₀.₂₅ and O 1s from that of the amorphous SiO₂. A mean line is that of the layer's regular inner atoms, with their mean initial state and the mean screening of up to three of them. A shift's initial-state part is that of the core's Kohn–Sham level in the ground state, and its final-state part is the rest, which comes from how the hole is screened. Each binding energy is calculated as a difference from the same line in a gas, and put on an absolute scale by the measured Si 2p at 107.3 eV in SiH₄ (as given in Ozaki, arXiv:1607.05544, 2016) and O 1s at 539.9 eV in H₂O (as given in Huang, J. Chem. Theory Comput., 20, 7990, 2024). A shift uses no measured value. The valence edge of Si₀.₇₅Ge₀.₂₅ is its bulk's, at the layer's middle in the clean stack, in each functional's own bands, and a crystal's includes spin–orbit coupling. Its distance from this cell's last filled level is our DFT code's, with r²SCAN's for PBEsol. A measurement from the Fermi level is higher by that level's height over the edge. An IAO charge is an atom's charge in our DFT code's intrinsic atomic orbitals, in HSE06, without the hole. Atoms keep their numbers in the clean stack. A depth counts from the plane that divides two layers, which an interface's own atoms can lie on either side of. Both interfaces are strained Si₀.₇₅Ge₀.₂₅(110) under SiO₂. Added atoms follow the last. A change is an atom's binding energy with the defect, less its own in the clean stack. Places in Å count from the defect's centre, with z across the layers. A size check is what a cell of twice the area, relaxed again, would add to a line's initial-state part, going by the potential at that atom in our DFT code's HSE06. The values don't include it.", "mean_lines_of_the_clean_stack": [{"line": "Si 2p", "layer": "Si₀.₇₅Ge₀.₂₅", "inner_atoms": 54, "of_which_a_hole_counts_in_the_mean": 1, "shift_eV": "the zero", "Si 2p binding energy from the valence edge of Si₀.₇₅Ge₀.₂₅, eV": {"HSE06": 99.41, "r²SCAN": 99.53, "PBEsol": 99.83}, "standard_deviation_of_their_initial_state_shifts_in_PBEsol_eV": 0.06, "slope_of_the_layer's_initial_state_shifts_along_z_in_PBEsol_eV_per_nm": 0.01, "part of the line that is screening by the other layers, in the continuum model, eV": 0.02}, {"line": "Si 2p", "layer": "amorphous SiO₂", "inner_atoms": 17, "of_which_a_hole_counts_in_the_mean": 3, "shift_eV": {"HSE06": 3.91, "r²SCAN": 4.02, "PBEsol": 3.64}, "Si 2p binding energy from the valence edge of Si₀.₇₅Ge₀.₂₅, eV": {"HSE06": 103.31, "r²SCAN": 103.55, "PBEsol": 103.47}, "standard_deviation_of_their_initial_state_shifts_in_PBEsol_eV": 0.13, "slope_of_the_layer's_initial_state_shifts_along_z_in_PBEsol_eV_per_nm": 0.03, "part of the line that is screening by the other layers, in the continuum model, eV": -0.26}, {"line": "O 1s", "layer": "amorphous SiO₂", "inner_atoms": 34, "of_which_a_hole_counts_in_the_mean": 3, "shift_eV": "the zero", "O 1s binding energy from the valence edge of Si₀.₇₅Ge₀.₂₅, eV": {"HSE06": 532.33, "r²SCAN": 532.63, "PBEsol": 532.78}, "standard_deviation_of_their_initial_state_shifts_in_PBEsol_eV": 0.12, "slope_of_the_layer's_initial_state_shifts_along_z_in_PBEsol_eV_per_nm": 0.03, "part of the line that is screening by the other layers, in the continuum model, eV": -0.22}], "the_same_atoms_in_the_clean_stack": [{"atom": "Si8", "place": "0.7 Å into the Si₀.₇₅Ge₀.₂₅ from interface 2", "bonds_angstrom": {"H124": 1.48, "Si4": 2.34, "Si9": 2.349, "Si19": 2.35}, "iao_charge": 0.01, "Si 2p shift, eV": {"HSE06": -0.18, "r²SCAN": -0.17, "PBEsol": -0.2}, "parts_of_PBEsol's_shift_eV": {"initial_state": -0.54, "final_state": 0.34}}, {"atom": "O216", "place": "0.9 Å into the amorphous SiO₂ from interface 2", "bonds_angstrom": {"Si152": 1.619, "Si4": 1.658}, "bond_angles_degrees": [141], "iao_charge": -0.9, "O 1s shift, eV": {"HSE06": -0.9, "r²SCAN": -0.9, "PBEsol": -0.92}, "parts_of_PBEsol's_shift_eV": {"initial_state": 0.1, "final_state": -1.02}}], "with_the_defect": [{"charge": "0", "net_spin_moment_mu_B": 1, "hirshfeld_spins_in_dft's_HSE06": {"Si8": 0.55}, "Fermi levels at which our DFT code's HSE06 has it lowest of the charges that stayed at the defect, in eV over the valence edge of Si₀.₇₅Ge₀.₂₅ where that layer comes nearest, in a gap of 0.9 eV": [0.0, 0.85], "place": "0.8 Å into the Si₀.₇₅Ge₀.₂₅ from interface 2", "atoms_with_a_hole": [{"atom": "Si8", "which": "0.0 Å from the defect's centre", "place": "0.8 Å into the Si₀.₇₅Ge₀.₂₅ from interface 2", "bonds_angstrom": {"Si19": 2.323, "Si4": 2.329, "Si9": 2.335}, "bond_angles_degrees": [109, 110, 117], "iao_charge": -0.09, "size_check_eV": 0.0}, {"atom": "O216", "which": "3.3 Å from the defect's centre", "place": "0.9 Å into the amorphous SiO₂ from interface 2", "bonds_angstrom": {"Si152": 1.62, "Si4": 1.655}, "bond_angles_degrees": [142], "iao_charge": -0.9, "O 1s shift, eV": {"HSE06": -0.9, "r²SCAN": -0.91, "PBEsol": -0.94}, "parts_of_PBEsol's_shift_eV": {"initial_state": 0.09, "final_state": -1.03}, "change_eV": {"HSE06": 0.0, "r²SCAN": 0.0, "PBEsol": -0.02}, "parts_of_PBEsol's_change_eV": {"initial_state": 0.0, "final_state": -0.02}, "size_check_eV": 0.0}], "near_atoms_angstrom": {"Si8": [0.0, 0.0, 0.0], "Si19": [1.28, 0.03, 1.94], "Si4": [-1.2, 1.99, -0.15], "Si9": [-1.24, -1.98, -0.11], "O192": [-1.46, -0.1, -2.92], "O216": [-1.91, 2.14, -1.64], "O184": [-2.09, -2.19, -1.51], "O200": [2.88, -1.7, -1.15], "O219": [2.88, 1.72, -1.23], "Si13": [-2.71, 1.97, 1.73], "Ge17": [-2.71, -1.93, 1.8], "Si15": [2.63, 1.92, 2.02], "Si7": [0.15, -3.84, -0.09], "Ge20": [2.68, -1.89, 2.03], "Ge35": [-0.07, 0.02, 3.88], "Si3": [0.19, 3.88, 0.01], "O169": [1.26, -1.82, -3.19]}, "PBEsol's initial-state changes of the near atoms' lines, with no hole, eV": {"Si8 2p": 0.23, "Si19 2p": 0.01, "Si4 2p": 0.04, "Si9 2p": 0.03, "O192 1s": -0.02, "O216 1s": 0.0, "O184 1s": 0.0, "O200 1s": 0.01, "O219 1s": 0.01, "Si13 2p": 0.03, "Ge17 2p": 0.01, "Si15 2p": -0.01, "Si7 2p": 0.0, "Ge20 2p": 0.0, "Ge35 2p": 0.0, "Si3 2p": 0.0, "O169 1s": -0.02}}, {"charge": "−1", "net_spin_moment_mu_B": 0, "Fermi levels at which our DFT code's HSE06 has it lowest of the charges that stayed at the defect, in eV over the valence edge of Si₀.₇₅Ge₀.₂₅ where that layer comes nearest, in a gap of 0.9 eV": [0.85, 0.9], "place": "0.5 Å into the Si₀.₇₅Ge₀.₂₅ from interface 2", "atoms_with_a_hole": [{"atom": "Si8", "which": "0.0 Å from the defect's centre", "place": "0.5 Å into the Si₀.₇₅Ge₀.₂₅ from interface 2", "bonds_angstrom": {"Si19": 2.332, "Si4": 2.337, "Si9": 2.346}, "bond_angles_degrees": [100, 100, 106], "iao_charge": -0.33, "Si 2p shift, eV": {"HSE06": -1.72, "r²SCAN": -1.68, "PBEsol": -1.47}, "parts_of_PBEsol's_shift_eV": {"initial_state": -1.5, "final_state": 0.03}, "change_eV": {"HSE06": -1.53, "r²SCAN": -1.51, "PBEsol": -1.27}, "parts_of_PBEsol's_change_eV": {"initial_state": -0.96, "final_state": -0.31}, "size_check_eV": -0.01}, {"atom": "O216", "which": "3.3 Å from the defect's centre", "place": "0.8 Å into the amorphous SiO₂ from interface 2", "bonds_angstrom": {"Si152": 1.613, "Si4": 1.677}, "bond_angles_degrees": [140], "iao_charge": -0.91, "O 1s shift, eV": {"HSE06": -1.47, "r²SCAN": -1.45, "PBEsol": -1.39}, "parts_of_PBEsol's_shift_eV": {"initial_state": -0.36, "final_state": -1.03}, "change_eV": {"HSE06": -0.57, "r²SCAN": -0.54, "PBEsol": -0.47}, "parts_of_PBEsol's_change_eV": {"initial_state": -0.45, "final_state": -0.02}, "size_check_eV": -0.02}], "near_atoms_angstrom": {"Si8": [0.0, 0.0, 0.0], "Si19": [0.95, 0.03, 2.13], "Si4": [-1.39, 1.87, 0.16], "Si9": [-1.41, -1.87, 0.19], "O192": [-1.69, -0.11, -2.68], "O216": [-2.14, 2.11, -1.32], "O200": [2.74, -1.74, -0.92], "O184": [-2.3, -2.17, -1.2], "O219": [2.74, 1.75, -0.99], "O169": [1.04, -1.86, -2.92], "Si15": [2.36, 1.88, 2.3], "Ge20": [2.4, -1.85, 2.31], "Si7": [-0.11, -3.81, 0.21], "Si152": [-2.27, 1.39, -2.76], "Si3": [-0.07, 3.83, 0.3], "Si144": [1.94, -2.74, -1.89], "O196": [0.94, 2.33, -2.93]}, "PBEsol's initial-state changes of the near atoms' lines, with no hole, eV": {"Si8 2p": -0.96, "Si19 2p": -0.45, "Si4 2p": -0.5, "Si9 2p": -0.49, "O192 1s": -0.42, "O216 1s": -0.45, "O200 1s": -0.33, "O184 1s": -0.44, "O219 1s": -0.34, "O169 1s": -0.29, "Si15 2p": -0.32, "Ge20 2p": -0.33, "Si7 2p": -0.36, "Si152 2p": -0.39, "Si3 2p": -0.35, "Si144 2p": -0.3, "O196 1s": -0.31}}], "agreement_of_the_functionals_on_the_changes": {"margin": 0.1, "all methods": {"on_each_atom's_sign": {"agree": 2, "disagree": 0, "too_close_to_tell": 1}, "on_each_pair's_order": {"agree": 3, "disagree": 0}}, "r²SCAN against HSE06": {"on_each_atom's_sign": {"agree": 2, "disagree": 0, "too_close_to_tell": 1}, "on_each_pair's_order": {"agree": 3, "disagree": 0}, "mean_difference": 0.0167, "mean_absolute_difference_as_percent_of_the_mean_size": 2.4, "mean_absolute_difference_in_changes_between_atoms_as_percent_of_their_mean_size": 2.0}, "PBEsol against HSE06": {"on_each_atom's_sign": {"agree": 2, "disagree": 0, "too_close_to_tell": 1}, "on_each_pair's_order": {"agree": 3, "disagree": 0}, "mean_difference": 0.113, "mean_absolute_difference_as_percent_of_the_mean_size": 18.1, "mean_absolute_difference_in_changes_between_atoms_as_percent_of_their_mean_size": 18.3}}, "median minutes for one hole on 32 CPUs, with each functional starting from the last one's orbitals": {"PBEsol": 4.0, "r²SCAN": 5.5, "HSE06": 23.9}, "run_times": ["single points of the ground state in VASP, in PBEsol, then r²SCAN, then HSE06, 3 runs (230 to 231 atoms): 2,213 to 4,773 s each on 32 vCPUs (AMD EPYC, Intel Xeon).", "single points with a core hole in VASP, in PBEsol, then r²SCAN, then HSE06, 12 runs (230 to 231 atoms): 1,481 to 3,896 s each on 32 vCPUs (AMD EPYC, Intel Xeon).", "single points with a core hole in VASP, in PBEsol, then r²SCAN (230 atoms): 1,055 s on 32 vCPUs (AMD EPYC)."]}